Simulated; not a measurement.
{"formula": "LaCrGe3", "space_group": "P6_3/mmc", "property": "surface energy and work function", "of": {"face": "(1 0 -1 1)", "terminations": ["Ge, with La at 0.22 Å beneath it as cut", "2 Ge, with Cr at 0.21 Å beneath it as cut"]}, "method": {"name": "r²SCAN on a slab", "program": "dft", "known_error": "In our r²SCAN tests on four faces of Fe and Ni, work functions were 0.25 to 1.0 eV too low, and Fe's mean surface energy matched measurement; other magnets' are untested."}, "notes": ["Those differ slightly, which adds to the error of any difference between the runs, and can by itself fail a check.", "The slab was started in the crystal's magnetic order, and no other was tried at the face.", "The surface stress is rough: in our test on one face of a metal, it went from 0.8 to 1.9 N/m with the mesh and the thickness.", "The moments are sizes, for each element's outermost atoms, however deep those lie. Each is within a sphere whose radius is about 0.4 of its atom's shortest bond, so a change in that bond at the face changes the value by that alone.", "The cut breaks 20.1 La–Ge (3.11 to 3.32 Å), 6.0 Cr–Ge (2.57 Å), 4.0 Ge–Ge (2.57 Å) and 2.0 Cr–Cr (2.95 Å) bonds per nm², for the two new faces together.", "The slab's two sides differ, so its energy and stress are their means, and any pair of numbers is in the order of the terminations.", "The slab is bare and stoichiometric. A learned potential (PET-OMat) chose its cut and starting positions, from which r²SCAN relaxed it, with its middle held. A reconstruction may have been missed, and no other thickness was tried.", "The remaining notes are on the crystal's structure and ground state.", "r²SCAN puts the magnetic metals Cr, Fe and Co too low in energy beside many of their compounds, so one that has been made can seem unstable, most of all where that element is among its competing phases.", "r²SCAN can give a metal moments that are too large, or that the real one lacks, and can choose the wrong order."], "caution": "The crystal's structure or ground state is in some doubt; see the notes after the results.", "values": {"mean_surface_energy_J_per_m2": 1.11, "work_function_eV": [3.49, 4.84], "mean_tensile_surface_stress_averaged_over_directions_N_per_m": 1.0, "outer_atoms_move_out_from_slab_middle_A": [{"Ge": 0.01}, {"Ge": 0.03}], "moment_within_spheres_of_topmost_atoms_μB": [{"Cr": 3.29}, {"Cr": 2.94}], "their_moment_within_spheres_in_the_crystal_μB": [{"Cr": 2.78}, {"Cr": 2.78}]}, "structure": {"cell": {"a": 6.2, "c": 5.946}, "sites": [["La", "2c", "1/3", "2/3", 0.25], ["Cr", "2a", 0, 0, 0], ["Ge", "6h", 0.8045, 0.609, 0.25]], "relaxed_in": "r²SCAN", "starting_structure": "a measured one from the Crystallography Open Database", "slab": {"atoms": 60, "thickness_A": 12.0, "surface_cell": {"a": 6.2, "b": 16.02, "gamma": 90.0}}}, "ground_state": {"method": "r²SCAN", "program": "dft", "energy_above_hull_meV_per_atom": 4, "magnetic_order": "antiferromagnetic"}, "notes_on_the_results": {"notes": ["Another cut of this face gives 1.07 J/m², as the mean of its two sides.", "Another cut of this face gives 1.04 J/m².", "The remaining notes are on the crystal's structure and ground state.", "In its magnetic order, a distortion shifts atoms by up to 0.01 Å, which is averaged out in the structure that is given."]}, "run_times": {"this_property": ["The learned potential PET-OMat, first guess at the structure, which DFT may not use (20 atoms): 10 s on 4 vCPUs (AMD EPYC).", "The learned potential PET-OMat, screening and relaxations of candidate slabs, 4 runs: from 28 s (at most 96 atoms, 1 face) to 1.7 min (at most 96 atoms, 6 faces) on 16 vCPUs, summing to 4.5 min.", "r²SCAN relaxation in a fixed cell, 5 runs (spin-polarised, cell with vacuum): from 63 s (20 atoms, 36 k-points, 5 steps) to 12 min (60 atoms, 18 k-points, 9 steps) on 16 vCPUs (AMD EPYC), summing to 26 min.", "r²SCAN single point, 8 runs (spin-polarised): from 46 s (20 atoms, 486 k-points) to 6.7 min (60 atoms, 36 k-points, cell with vacuum) on 16 vCPUs (AMD EPYC), summing to 25 min.", "r²SCAN single point, 2 runs (60 atoms, 36 k-points, spin-polarised, cell with vacuum): 2.9 to 4.0 min each on 32 vCPUs (AMD EPYC).", "r²SCAN relaxation in a fixed cell, with its SCF unconverged (40 atoms, 24 k-points, spin-polarised, cell with vacuum, 5 steps): 89 min on 16 vCPUs (AMD EPYC).", "r²SCAN relaxation in a fixed cell (40 atoms, 24 k-points, spin-polarised, cell with vacuum, 8 steps): 2.7 h on 32 vCPUs (AMD EPYC).", "Together these used 127 vCPU-hours.", "These runs were for 6 cuts of its faces together."]}}